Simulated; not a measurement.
{"formula": "MgTe", "space_group": "P6_3mc", "property": "relaxed structure and ground state", "method": {"name": "revPBE+D3", "program": "dft", "in_general": "The crystal is relaxed with density functional theory in a plane-wave PAW code, using revPBE+D3, with spin. That is revPBE, a GGA functional, with the D3(BJ) correction for dispersion forces. DFT starts from a learned potential's guess (PET-MAD or PET-OMat) where that lies near the starting structure, and from the starting structure too where the guess goes far. A few collinear magnetic orders are tried wherever a moment survives, and the relaxation keeps the starting symmetry unless such an order lowers it. All this is at 0 K, for perfectly ordered crystals, without zero-point energy, spin–orbit coupling or a Hubbard U.", "caveats": ["Spin–orbit coupling, which is left out, may narrow this gap. In our tests on 257 tellurides, pooled over methods from PBE and r²SCAN to hybrids and G₀W₀, it took 0.2 eV off the gap in the median, and up to 0.6."]}, "structure": {"cell": {"a": 4.516, "c": 7.344}, "sites": [["Mg", "2b", "1/3", "2/3", 0], ["Te", "2b", "1/3", "2/3", 0.3765]], "relaxed_in": "revPBE+D3", "starting_structure": "a measured one from the Crystallography Open Database", "before_relaxation": {"space_group": "P6_3mc", "cell": {"a": 4.54, "c": 7.395}, "sites": [["Mg", "2b", "1/3", "2/3", 0], ["Te", "2b", "1/3", "2/3", 0.37]]}}, "values": {"volume_Å3_per_atom": 32.43, "density_g_per_cm3": 3.89, "formation_energy_eV_per_atom": -0.762, "band_gap_eV": 2.79, "least_direct_gap_eV": 2.79, "magnetic_order": "none"}, "measured": ["Measured at an unlisted temperature: a = 4.540 Å and c = 7.395 Å (Klemm and Wahl, Zeitschrift für anorganische und allgemeine Chemie 266, 289, 1951; COD 1538744). The relaxed volume is 1.7% smaller. In the measured cell, the relaxed fractional coordinates put every atom within 0.03 Å of its measured place."], "notes_on_the_results": {"notes": ["Relaxed MgTe: space group P6_3mc, 4 atoms in the primitive cell, 32.43 Å³ per atom, 3.89 g/cm³", "Neighbours: Mg has 4 Te (3 at 2.76 and 1 at 2.77 Å) [MgTe₄ tetrahedron]. Te has 4 Mg (3 at 2.76 and 1 at 2.77 Å).", "Formation energy: −0.762 eV per atom, from hcp Mg (space group P6_3/mmc) and trigonal Te (space group P3_121).", "Magnetism: no moments survive from a start with parallel spins.", "Band gap (revPBE+D3): 2.79 eV, direct, at Γ. Spin–orbit coupling, which is left out, may narrow this gap. In our tests on 257 tellurides, pooled over methods from PBE and r²SCAN to hybrids and G₀W₀, it took 0.2 eV off the gap in the median, and up to 0.6."]}, "run_times": {"this_calculation": ["revPBE+D3 single point, 2 runs (4 atoms): 2 s (75 k-points, spin-polarised) and 2 s (320 k-points) on 4 vCPUs (AMD EPYC).", "revPBE+D3 relaxation (4 atoms, 75 k-points, 5 steps): 4 s on 4 vCPUs (AMD EPYC).", "revPBE+D3 single point with band energies, 2 runs (4 atoms, 75 k-points): 1 s (bands at 3 k-points) and 3 s (bands at 60 k-points) on 4 vCPUs (AMD EPYC).", "s-dftd3, D3 dispersion energies at several volumes (4 atoms): 1 s on 4 vCPUs (AMD EPYC).", "Together these used 52 vCPU-seconds."]}}